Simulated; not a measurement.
{"formula": "Ru7B3", "space_group": "P6_3mc", "property": "surface energy and work function", "of": {"face": "(1 0 -1 1)", "terminations": ["Ru, with 3 Ru at 1.27 Å beneath it as cut", "B, with 4 Ru at 0.36 Å beneath it as cut"]}, "method": {"name": "r²SCAN on a slab", "program": "dft", "known_error": "In our r²SCAN tests, work functions were 0.2 eV too low on average and up to 0.7 (37 faces of 16 crystals), and five elements' mean surface energies within 21% of measurement; compounds' are untested."}, "notes": ["The surface stress is rough: in our test on one face of a metal, it went from 0.8 to 1.9 N/m with the mesh and the thickness.", "The cut isn't flat, but goes round some atoms.", "The cut breaks 52.0 Ru–Ru (2.60 to 2.85 Å) and 18.5 Ru–B (2.12 to 2.65 Å) bonds per nm², for the two new faces together.", "The slab's two sides differ, so its energy and stress are their means, and any pair of numbers is in the order of the terminations.", "The slab is bare and stoichiometric. A learned potential (PET-OMat) chose its cut and starting positions, from which r²SCAN relaxed it, with its middle held. A reconstruction may have been missed, and no other thickness was tried."], "values": {"mean_surface_energy_J_per_m2": 2.93, "work_function_eV": [4.16, 4.83], "mean_tensile_surface_stress_averaged_over_directions_N_per_m": 2.7, "outer_atoms_move_out_from_slab_middle_A": [{"Ru": -0.19}, {"B": -0.32}]}, "structure": {"cell": {"a": 7.46, "c": 4.703}, "sites": [["Ru", "2b", "1/3", "2/3", 0], ["Ru", "6c", 0.1214, 0.8786, 0.1712], ["Ru", "6c", 0.457, 0.543, 0.4977], ["B", "6c", 0.1897, 0.8103, 0.7607]], "relaxed_in": "r²SCAN", "starting_structure": "a measured one from the Crystallography Open Database", "slab": {"atoms": 60, "thickness_A": 11.4, "surface_cell": {"a": 7.46, "b": 8.82, "gamma": 65.0}}}, "ground_state": {"method": "r²SCAN", "program": "dft", "energy_above_hull_meV_per_atom": 72, "magnetic_order": "none"}, "notes_on_the_results": {"notes": ["Another cut of this face gives 2.88 J/m², as the mean of its two sides."]}, "run_times": {"this_property": ["The learned potential PET-OMat, first guess at the structure, which DFT may not use (20 atoms): 16 s on 4 vCPUs (AMD EPYC).", "The learned potential PET-OMat, screening and relaxations of candidate slabs, 4 runs: from 44 s (at most 112 atoms, 1 face) to 2.0 min (at most 112 atoms, 9 faces) on 16 vCPUs (AMD EPYC), summing to 4.6 min.", "r²SCAN relaxation in a fixed cell, 4 runs (cell with vacuum): from 64 s (60 atoms, 25 k-points, 8 steps) to 2.0 min (60 atoms, 25 k-points, 7 steps) on 16 vCPUs (AMD EPYC), summing to 5.9 min.", "r²SCAN single point, 7 runs: from 22 s (20 atoms, 896 k-points) to 2.0 min (60 atoms, 64 k-points, cell with vacuum) on 16 vCPUs (AMD EPYC), summing to 8.9 min.", "Together these used 5.2 vCPU-hours.", "These runs were for 4 cuts of its faces together."]}}